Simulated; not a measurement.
{"formula": "CoInZrSe3", "space_group": "Cmcm", "property": "refractive index and optical absorption", "method": {"name": "r²SCAN by independent particles, moved to HSE06's gap, without excitons, local fields, phonons or spin–orbit coupling", "program": "dft", "known_error": "We have no test on magnets, and in our tests on 54 other crystals with direct gaps over 1.2 eV, it missed the refractive index measured below the gap by 3% on average."}, "notes": ["Spin–orbit coupling, which is left out, may change the gap and this spectrum.", "HSE06 can open a false gap in a magnetic chalcogenide, pnictide or intermetallic compound of V, Cr, Fe, Co or Ni that is really a metal, or make a real gap far too wide: in one of our tests three times the measured one.", "The onsets share the error of HSE06's gap. In our tests on 44 magnetic insulators of 3d metals, HSE06 missed the measured gap, mostly an edge of absorption, by 0.7 eV on average, and was usually too wide.", "The remaining notes are on the crystal's structure and ground state.", "r²SCAN's large moments can open a gap in a chalcogenide or pnictide of Fe, Co or Ni that is really a metal, as FeSe is, though a real gap may also be over twice as wide.", "r²SCAN can choose the wrong magnetic order, or give one to a crystal that really has none.", "r²SCAN puts the magnetic metals Cr, Fe and Co too low in energy beside many of their compounds, so this crystal's energy above the hull may be too high."], "caution": "Some of these results are doubtful; see the notes after them.", "values": {"refractive_index_at_long_wavelengths": 3.73, "electronic_permittivity": 13.9, "refractive_index_at_589_nm": 4.04, "refractive_index_at_589_nm_by_polarisation": {"along a": 4.25, "along b": 3.98, "along c": 3.95}, "birefringence_at_long_wavelengths": 0.603, "birefringence_at_589_nm": 0.301, "abbe_number": null, "onset_of_direct_absorption_at_1_per_μm_eV": 0.94, "onset_above_band_gap_eV": 0.22, "onset_of_direct_absorption_at_10_per_μm_eV": 1.49, "direct_absorption_at_589_nm_per_μm": 31, "efficiency_of_an_ideal_solar_cell_0.5_μm_thick_by_direct_absorption_percent": 20.3}, "structure": {"cell": {"a": 3.798, "b": 14.534, "c": 10.143}, "sites": [["Co", "4c", 0, 0.4581, 0.25], ["In", "4c", 0, 0.7427, 0.25], ["Zr", "4a", 0, 0, 0], ["Se", "4c", 0, 0.0656, 0.25], ["Se", "8f", 0, 0.3705, 0.0513]], "relaxed_in": "r²SCAN", "starting_structure": "a calculated one from the Open Quantum Materials Database"}, "ground_state": {"method": "r²SCAN", "program": "dft", "energy_above_hull_meV_per_atom": 105, "magnetic_order": "antiferromagnetic"}, "notes_on_the_results": {"notes": ["Every transition is moved up by 0.44 eV, which makes the least direct gap 0.83 eV, as in HSE06. The band gap in HSE06 is 0.72 eV, and without phonons nothing is absorbed between the two.", "The transition across r²SCAN's least direct gap is weak: its Kane energy 2|p|²/m is 0.01 eV, as a mean over polarisations (0.00 along a, 0.03 along b and 0.00 along c). The first transition at that point whose mean Kane energy is 1 eV or more lies 0.84 eV higher.", "Some polarisation reaches 1 per μm at 0.91 eV, and at 1.26 eV all of them do, a spread of 0.35 eV. By axis, it is first reached at 1.26 eV along a, 1.13 eV along b and 0.91 eV along c.", "Up to 8 eV, the mean ε₂, smoothed by 0.1 eV, has a peak of 14 at 2.3 eV.", "Light of 589 nm lies above the direct gap, so the index there is the real part of a complex one, which we haven't tested and which can change fast with the wavelength. The mean index doesn't rise from 656 nm to 486, where it is 4.22 and 3.40, so it has no Abbe number.", "Sunlight (AM1.5G) offers 59.4 mA/cm² above the band gap of 0.72 eV, of which a film 500 nm thick on a mirror, with no reflection at its front, absorbs 50.0 by direct transitions. With only the radiative loss of a perfect absorber with that gap, a film's efficiency would be 20.3%. That is as uncertain as the absorption near the edge.", "The shift exceeds the gap that it corrects, so the strength of the absorption near the edge is uncertain. Where that absorption is strong, the index is uncertain too, even at long wavelengths. In a magnet one shift for all transitions is crude, and those within an ion's own shell, which colour many such crystals, are missing."]}, "run_times": {"this_property": ["HSE06 single point with band energies, 5 runs (24 atoms, 12 k-points, spin-polarised): from 93 s (bands at 6 k-points) to 2.7 min (bands at 11 k-points) on 32 vCPUs (Intel Xeon), summing to 11 min.", "PBEsol+U single point, 2 runs (24 atoms, 6 k-points, spin-polarised): 19 to 20 s each on 4 vCPUs (Intel Xeon).", "PBEsol+U search for the lowest filling of the orbitals (24 atoms, 6 k-points, spin-polarised, light settings): 2.5 min on 4 vCPUs (Intel Xeon).", "r²SCAN single point with independent-particle optics (24 atoms, 72 k-points, 36-point k-mesh for the optics, 324 bands, k·p interpolation between the k-points, spin-polarised): 6.1 min on 16 vCPUs (Intel Xeon).", "r²SCAN single point with independent-particle optics (24 atoms, 72 k-points, 1 k-point for the optics, 70 empty bands, spin-polarised): 1.8 min on 16 vCPUs (Intel Xeon).", "Together these used 7.9 vCPU-hours."]}}